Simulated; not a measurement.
{"formula": "Sc3IrIn3Sn2", "space_group": "P-62m", "property": "optical response and colour of a metal", "method": {"name": "r²SCAN", "program": "dft", "known_error": "In our tests on 21 metals, its reflectance near 633 nm missed the measured one by 4 percentage points in the median, but by 19 to 28 in copper, TiN and AuAl₂, and in an earlier test by 38 in VN."}, "notes": ["The spectrum is that of independent particles, without local fields or spin–orbit coupling. The free electrons' damping isn't calculated, but taken as 0.1 eV. The transitions between bands are smeared by 0.1 eV, and their lifetimes, which would smooth peaks and dips, are left out.", "A reflectance is a flat surface's at normal incidence, and the colour is that of its mirror reflection in daylight. They and ε are means over polarisations. The film is free-standing and has that mean ε, and the sunlight is AM1.5G. The sphere is far smaller than the wavelength, and a value for a range is a mean over photon energy. The dip is the lowest clear local minimum from 390 to 750 nm, and its place is only rough.", "The lowest plasmon is taken as the first energy at which ε₁ rises through zero with an ε₂ under 2, or under 5 if that zero is sharp. The strongest peak of energy loss can lie far higher. Over 8 eV ε₁ often grazes zero, so the plasmon can be many eV wide, and another zero could have counted. Its energy hasn't been tested against measurement."], "structure": {"cell": {"a": 7.368, "c": 4.233}, "sites": [["Sc", "3f", 0.3808, 0, 0], ["Ir", "1a", 0, 0, 0], ["In", "3g", 0.7596, 0, 0.5], ["Sn", "2d", "1/3", "2/3", 0.5]], "relaxed_in": "r²SCAN", "starting_structure": "a calculated one from the Alexandria database"}, "values": {"unscreened_plasma_energy_of_free_electrons_eV": 2.74, "polarisation_of_plasmon_and_onset": "none, as they are those of the mean ε", "lowest_plasmon_eV": 13.64, "interband_onset_eV": null, "reflectance_percent": {"450 nm": 54, "550 nm": 48, "633 nm": 47, "650 nm": 48}, "permittivity_at_633_nm": {"ε1": 10, "ε2": 18}, "dip_in_reflectance": {"wavelength_nm": 570, "reflectance_percent": 45}, "interband_ε2": {"0.5 eV": 10, "0.75 eV": 8.7, "1 eV": 15, "1.25 eV": 19, "1.5 eV": 23, "2 eV": 18, "3 eV": 22, "5 eV": 8.4}, "colour_CIELAB": {"L*": 75, "a*": 0, "b*": -6, "C*": 6}, "sunlight_absorbed_by_an_opaque_piece_percent": 50, "daylight_through_a_10_nm_film_percent": 22, "width_of_hyperbolic_range_eV": 0.0, "absorption_of_a_small_sphere_in_water_um2_per_um3": {"400 to 700 nm": 9.0, "700 to 1350 nm": 3.5}, "mean_interband_ε2_from_800_to_2500_nm": 15}, "ground_state": {"method": "r²SCAN", "program": "dft", "energy_above_hull_meV_per_atom": 22, "magnetic_order": "none"}, "notes_on_the_results": {"notes": ["The free electrons' plasma energy is 2.74 eV (2.7 across c and 2.8 along c). The mean ε₁ first rises through zero at 0.61 eV, but with an ε₂ of 11 that is too damped to count as a plasmon. The lowest zero that is sharp, or has little loss, is the plasmon at 13.64 eV.", "Up to 8 eV, the mean ε₂ of the transitions between bands has local peaks of 23 at 1.6 eV and 27 at 2.6 eV. It is already over 1 at 0.3 eV, the lowest energy that is looked at, so no onset is given. A clear window, in which it stays under 1 just above the plasmon, is looked for only where the plasmon lies under 5 eV.", "At 633 nm, depending on the polarisation, it reflects 46% across c and 50% along c, a contrast of 4 points.", "Between 0.5 and 5 eV, a small sphere of it in water absorbs with its most prominent peak at 0.58 eV, where its cross-section for each volume is 5.8 μm² per μm³ and ε is −1.3 + 6.2i for the polarisation that absorbs most. By 5 eV that cross-section has risen further, to 62. The sphere's plasmon needs ε₁ near −3.5 and a small ε₂.", "From 3.03 eV to 3.17 eV, ε₁ is negative for one polarisation and positive for another. But to count as hyperbolic it has to be larger in size than ε₂ in both, and no such range is 0.05 eV wide. Within that stretch it comes nearest at 3.10 eV, where ε is 2.7 + 24i across c and −2.3 + 21i along c."]}, "run_times": {"this_property": ["r²SCAN single point with independent-particle optics (9 atoms, 360 k-points, 138 bands, k·p interpolation between the k-points): 1.7 min on 4 vCPUs (AMD EPYC)."]}}